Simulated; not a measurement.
{"formula": "Y3ZrSb4", "space_group": "Cmmm", "property": "orbital make-up of the electronic states", "method": {"name": "r²SCAN+rVV10, with Löwdin's projections of the states", "program": "our DFT code", "known_error": "In our tests on 61 crystals, our DFT code and VASP agreed within 0.05 eV on a centre and 1 point on a share nine times in ten, but another choice of orbitals often changes a share by 10 to 60% of itself, and typically moves a centre by 0.1 eV, or by 0.3 for an early metal's d and 0.7 for a metal's p."}, "notes": ["Our DFT code projects the states on free atoms' orbitals, made orthogonal by Löwdin's method, and our own script averages over energy, so counts and shares are approximate.", "A shell's centre is the mean energy of the middle 80% of its filled states, over all its element's atoms, and its marks are the means around their 10% and 90% points. Its count includes its share of the bonds, so a formally empty shell has one too.", "Energies are from the Fermi level, and states are counted down to −17 eV. A shell may have gaps between its marks, so its centre is a mean and needn't be a level. Weight in a distant band can pull a mark far out, and the centre too.", "Densities of states are of both spins, and are converged to about 5%, except beside narrow peaks and in dips. Those at the Fermi level are averaged over about 0.1 eV, so beside a steep edge they take in its tail.", "The rest of the states lies in shells that aren't named, such as most elements' outer s, or in no orbital, as between the atoms. Most metals' empty p shells aren't projected on, so their neighbours' counts and shares take in part of that weight.", "The d shell of Y is wide enough to take in part of the neighbours' states, so its weight in the filled states and at the Fermi level can be too high.", "These states are calculated without spin–orbit coupling, which would split Sb 5p."], "structure": {"cell": {"a": 8.618, "b": 12.156, "c": 4.288}, "sites": [["Y", "2a", 0, 0, 0], ["Y", "4f", 0.25, 0.25, 0.5], ["Zr", "2b", 0.5, 0, 0], ["Sb", "4h", 0.26, 0, 0.5], ["Sb", "4i", 0, 0.2552, 0]], "relaxed_in": "r²SCAN+rVV10", "starting_structure": "a calculated one from the Alexandria database"}, "values": {"filled_shells": {"Y 4d": {"electrons_per_atom": 2.1, "centre_eV": null, "lower_mark_eV": null, "upper_mark_eV": -1.1}, "Zr 4d": {"electrons_per_atom": 2.9, "centre_eV": -2.73, "lower_mark_eV": null, "upper_mark_eV": -0.7}, "Sb 5s": {"electrons_per_atom": 1.5, "centre_eV": -9.71, "lower_mark_eV": -10.3, "upper_mark_eV": -8.8}, "Sb 5p": {"electrons_per_atom": 3.9, "centre_eV": -2.9, "lower_mark_eV": -4.3, "upper_mark_eV": -1.6}}, "states_at_the_fermi_level_per_eV_per_atom": 0.28, "mean_states_per_eV_per_atom_in_ranges_from_the_fermi_level": {"−1.5 to 0 eV": 0.19, "−0.3 to 0 eV": 0.24, "0 to 0.3 eV": 0.41, "0 to 1.5 eV": 0.61}, "shares_at_the_fermi_level_percent": {"Zr 4d": 40, "Y 4d": 37, "Sb 5p": 17, "Sb 5s": 1, "the rest": 5}, "states_at_the_fermi_level_per_eV_per_atom_of_its_element": {"Y 4d": 0.28, "Zr 4d": 0.9, "Sb 5s": 0.004, "Sb 5p": 0.096}}, "ground_state": {"method": "r²SCAN+rVV10", "program": "our DFT code", "energy_above_hull_meV_per_atom": 36, "magnetic_order": "none"}, "notes_on_the_results": {"notes": ["Part of Y 4d lies far down, among the s bands, which pull its lower mark down to −8.2 eV, and can pull its centre too, which comes out at −3.01 eV, so neither is given as a value.", "Part of Zr 4d lies far down, among the s bands, which pull its lower mark down to −6.4 eV, so that isn't given as a value.", "Within 1.5 eV of the Fermi level the density of states, per eV and atom and averaged over about 0.1 eV, is highest (1.01) at the upper end of that range. Within 1.5 eV of the Fermi level it is lowest (0.12) at −0.75 eV."]}, "run_times": {"this_property": ["Our DFT code, r²SCAN+rVV10 single point with density of states (8 atoms, 200 k-points, 1,500-point k-mesh for the density of states): 18 s on 16 vCPUs (AMD EPYC)."]}}